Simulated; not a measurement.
{"property": "binding energies and charge levels of a defect pair", "host": "β-Ga₂O₃", "formula": "Ga2O3", "space_group": "C2/m", "defect": "C on a site of O next to In on a site of Ga", "symbol": "C_O–In_Ga", "method": "The defects' values and the gaps are calculated by DFT, and not measured. The main ones are the hybrid HSE06's, with PBE0's and r²SCAN's beside them where those were obtained. The program is the DFT code, a plane-wave PAW code, at 420 eV, with one mean-value k-point in each supercell. In every functional the cell is held at r²SCAN's lattice, and the host's sites and the distances between them are r²SCAN's. At each charge r²SCAN relaxed many starts in the small cell (sites, bonds made or broken, spins and random moves), and the best of those in the main cell. HSE06 then relaxed the best few at the charges that might be stable, with further starts where a carrier might settle on one atom. PBE0, whose gap is wider, relaxed HSE06's lowest states again. Charged cells have Kumagai and Oba's correction (Phys. Rev. B 89, 195205), by our own code, with the static permittivity. Band edges are the perfect crystal's in the same functional, a hybrid's from a coarse mesh plus r²SCAN's change to a fine one, and they aren't shifted to the measured gap. As a check of the size, r²SCAN's lowest structures were relaxed again in the large cell. There is no spin–orbit coupling, dispersion term or vibrational energy. Each run's spin is collinear and fixed. Open shells with no net spin were tried only on dangling bonds in a covalent crystal, or where some moments had turned over by themselves. Holes on separate anions were mostly tried only with parallel spins, so their net spin is undecided.", "known_error": "Against 60 measured levels of pairs, most of them in Si and none a deep one in an oxide, this method's HSE06 missed by 0.09 eV on average and by at most 0.42, so close levels or spins may be in the wrong order, and 14 of the 60 came out metastable or at or beyond a band's edge. Against 18 measured binding energies HSE06 missed by 0.21 eV on average and by at most 0.74, nearly always binding too strongly. Other functionals' values weren't checked against measurements. Levels in wide-gap oxides and nitrides are probably less sure, since they move with the share of exact exchange. The large cell moved about 95% of r²SCAN's levels and bindings by 0.09 eV or less, though it tends to move a layered host's further. Searching 61 defects again, with three times the random moves, found a lower state in HSE06 for 5 of them, by 0.2 to 0.5 eV, and at 7 of 183 stable charges.", "definitions": "The two parts are nearest neighbours of their kinds of site, and an interstitial lies beside its partner or on an atom beside it. A binding energy is the separate parts' energy less the pair's, so it's positive where they attract. At a fixed charge the parts share it in the cheapest way that their counted states allow, which may leave a hole (h⁺) or an electron (e⁻) to the crystal. At a given Fermi level each has its own stable charge, and electrons come and go at that level. A neutral defect is the lowest of its neutral state and its charged ones with their carriers given to the crystal, at the band's edge or self-trapped. Each charge has the lowest sites, shape and spin that were found for it, so a level may join states on unlike sites. Levels are thermodynamic. Stable charges, structures and unlabelled values are HSE06's. A level at or just beyond an edge is of a localised state, and may lie inside the real gap, above all where HSE06's is too narrow. Another functional's values are for the same charges, from its own valence band, and may lie outside its own gap. They're left out where no such state was obtained in it, or its lowest isn't counted. A state isn't counted if a carrier has over 30% of its weight spread on the far half of the atoms, so shallow, hydrogen-like levels are missing, and such a donor or acceptor shows as charged across the gap. Nor is one in which the host breaks down at an extreme charge, by joining its anions with more holes than the parts bring or by further atoms leaving their sites, though most that have a milder charge's shape do count, as do most pairs with v_O at +2. Such states weren't searched in full. A state's energy is its cell's less the perfect cell's, with its electrons exchanged at the valence band's top and no reservoir for its atoms. Its nearest atoms are in Å from its middle. An atom's moment is the spin in its share of the cell, which can be a neighbour's dangling bond's. A small v is a vacancy.", "notes_with_values_in_HSE06_unless_they_name_another_method": ["Some of these results are doubtful; see the notes after them."], "band_gap_eV": {"HSE06": 4.18, "PBE0": 4.9, "r2SCAN": 3.03}, "binding_energies": {"at_fixed_charge": [{"reaction": "C_O(+4) + In_Ga(0) → C_O–In_Ga(+4)", "binding_eV": {"HSE06": -0.46, "PBE0": -0.46, "r2SCAN": -0.35, "r2SCAN_in_the_large_cell": -0.36}}, {"reaction": "C_O(+3) + In_Ga(0) → C_O–In_Ga(+3)", "binding_eV": {"HSE06": -0.09, "PBE0": -0.1, "r2SCAN": -0.09, "r2SCAN_in_the_large_cell": -0.08}}, {"reaction": "C_O(+2) + In_Ga(0) → C_O–In_Ga(+2)", "binding_eV": {"HSE06": -0.09, "PBE0": -0.09, "r2SCAN": -0.06, "r2SCAN_in_the_large_cell": -0.04}}, {"reaction": "C_O(0) + In_Ga(0) → C_O–In_Ga(0)", "binding_eV": {"HSE06": -0.18, "PBE0": -0.18, "r2SCAN": -0.2, "r2SCAN_in_the_large_cell": -0.18}}, {"reaction": "C_O(-1) + In_Ga(0) → C_O–In_Ga(-1)", "binding_eV": {"HSE06": -0.23, "PBE0": -0.23, "r2SCAN": -0.25, "r2SCAN_in_the_large_cell": -0.24}}, {"reaction": "C_O(-2) + In_Ga(0) → C_O–In_Ga(-2)", "binding_eV": {"HSE06": -0.04, "PBE0": -0.04, "r2SCAN": -0.06, "r2SCAN_in_the_large_cell": -0.06}}], "by_fermi_level_in_HSE06": [{"fermi_level": "the host's own trapped hole's", "reaction": "C_O(+5) + In_Ga(0) + e⁻ → C_O–In_Ga(+4)", "binding_eV": {"HSE06": -0.75}}, {"fermi_level": "mid-gap", "reaction": "C_O(+4) + In_Ga(0) + e⁻ → C_O–In_Ga(+3)", "binding_eV": {"HSE06": -0.46}}, {"fermi_level": "the conduction band's bottom", "reaction": "C_O(-2) + In_Ga(0) → C_O–In_Ga(-2)", "binding_eV": {"HSE06": -0.04}}], "between_neutral_defects_in_HSE06": {"binding_eV": {"HSE06": -0.18}, "with_their_carriers_in_the_crystal": []}, "further_apart_in_r2SCAN": {"charge": -2, "about": "Some pairings beyond nearest neighbours, on the nearest pair's kinds of site, each relaxed once at its spin, with no search. A negative energy means that it's bound more strongly.", "pairings": [{"sites_apart_Å": 3.64, "energy_above_the_nearest_pair_eV": {"r2SCAN": -0.01}}]}}, "stable_charges_in_HSE06": [4, 3, 2, 0, -1, -2], "charge_transition_levels": [{"transition": "(+4/+3)", "above_valence_band_eV": {"HSE06": 2.08, "PBE0": 2.48, "r2SCAN": 1.13, "r2SCAN_in_the_large_cell": 1.14}, "below_conduction_band_in_HSE06_eV": 2.1}, {"transition": "(+3/+2)", "above_valence_band_eV": {"HSE06": 2.19, "PBE0": 2.57, "r2SCAN": 1.2, "r2SCAN_in_the_large_cell": 1.17}, "below_conduction_band_in_HSE06_eV": 1.99}, {"transition": "(+2/0)", "above_valence_band_eV": {"HSE06": 2.32, "PBE0": 2.7, "r2SCAN": 1.44, "r2SCAN_in_the_large_cell": 1.44}, "below_conduction_band_in_HSE06_eV": 1.87}, {"transition": "(0/-1)", "above_valence_band_eV": {"HSE06": 3.74, "PBE0": 4.12, "r2SCAN": 2.66, "r2SCAN_in_the_large_cell": 2.69}, "below_conduction_band_in_HSE06_eV": 0.44}, {"transition": "(-1/-2)", "above_valence_band_eV": {"HSE06": 3.77, "PBE0": 4.17, "r2SCAN": 3.05, "r2SCAN_in_the_large_cell": 3.05}, "below_conduction_band_in_HSE06_eV": 0.41}], "levels_of_metastable_charges_between": [{"transition": "(+2/+1)", "above_valence_band_eV": {"HSE06": 2.42, "r2SCAN": 1.49}, "below_conduction_band_in_HSE06_eV": 1.76}, {"transition": "(+1/0)", "above_valence_band_eV": {"HSE06": 2.21, "r2SCAN": 1.39}, "below_conduction_band_in_HSE06_eV": 1.98}], "parts_alone": {"C_O": {"stable_charges_in_HSE06": [5, 4, 0, -1, -2], "charge_transition_levels": [{"transition": "(+5/+4)", "above_valence_band_eV": {"HSE06": 0.52, "PBE0": 0.91, "r2SCAN": -0.32, "r2SCAN_in_the_large_cell": -0.35}, "below_conduction_band_in_HSE06_eV": 3.66}, {"transition": "(+4/0)", "above_valence_band_eV": {"HSE06": 2.3, "PBE0": 2.68, "r2SCAN": 1.34, "r2SCAN_in_the_large_cell": 1.34}, "below_conduction_band_in_HSE06_eV": 1.89}, {"transition": "(0/-1)", "above_valence_band_eV": {"HSE06": 3.69, "PBE0": 4.07, "r2SCAN": 2.6, "r2SCAN_in_the_large_cell": 2.63}, "below_conduction_band_in_HSE06_eV": 0.49}, {"transition": "(-1/-2)", "above_valence_band_eV": {"HSE06": 3.96, "PBE0": 4.36, "r2SCAN": 3.24, "r2SCAN_in_the_large_cell": 3.24}, "below_conduction_band_in_HSE06_eV": 0.22}], "levels_of_metastable_charges_between": [{"transition": "(+4/+3)", "above_valence_band_eV": {"HSE06": 2.46, "PBE0": 2.84, "r2SCAN": 1.39, "r2SCAN_in_the_large_cell": 1.42}, "below_conduction_band_in_HSE06_eV": 1.73}, {"transition": "(+3/+2)", "above_valence_band_eV": {"HSE06": 2.19, "PBE0": 2.58, "r2SCAN": 1.23, "r2SCAN_in_the_large_cell": 1.21}, "below_conduction_band_in_HSE06_eV": 1.99}, {"transition": "(+2/+1)", "above_valence_band_eV": {"HSE06": 2.64, "PBE0": 3.03, "r2SCAN": 1.64, "r2SCAN_in_the_large_cell": 1.64}, "below_conduction_band_in_HSE06_eV": 1.54}, {"transition": "(+1/0)", "above_valence_band_eV": {"HSE06": 1.9, "PBE0": 2.29, "r2SCAN": 1.11, "r2SCAN_in_the_large_cell": 1.1}, "below_conduction_band_in_HSE06_eV": 2.28}]}, "In_Ga": {"stable_charges_in_HSE06": [0], "charge_transition_levels": []}}, "states": [{"method": "HSE06", "charge": 4, "stable_for_fermi_levels_eV": [0.0, 2.08], "net_spin_μB": 0, "structure": "One C lies between the sites, with 2 O at 1.27 to 1.29 Å and 1 Ga at 2.09 Å. One In lies 0.44 Å from a 6-fold site of Ga, with 5 O at 1.99 to 2.28 Å. A 3-fold site of O is empty, 1.79 Å from the C and 2.26 Å from the In. Those two atoms are 2.79 Å apart. Of the host's other atoms, these have drawn apart: O–Ga from 1.94 to 2.65 Å and Ga–O from 1.94 to 3.08 Å.", "energy_eV": {"HSE06": -1505.466}, "of_which_Kumagai_Oba_correction_eV": 2.517, "nearest_atoms": ["C 0.75 0.36 -1.08", "In -0.67 0.60 1.31", "O 2.02 0.30 -1.15", "O 0.24 1.44 -0.61", "O -2.43 0.55 0.38", "Ga -0.50 -0.88 -2.20", "O -0.64 2.29 2.45", "O -0.64 -1.12 2.43", "O 1.42 0.55 1.71", "Ga -0.50 -2.71 1.18", "Ga -0.70 2.08 -2.40", "O 1.37 -2.36 1.53"], "next_state_found": {"method": "HSE06", "higher_by_eV": {"HSE06": 0.05}, "net_spin_μB": 0, "structure": "One C lies between the sites, with 2 O at 1.27 to 1.29 Å and 1 Ga at 2.08 Å. One In lies on a 6-fold site of Ga, with 5 O at 2.02 to 2.18 Å. A 3-fold site of O is empty, 1.71 Å from the C and 2.11 Å from the In. Those two atoms are 3.78 Å apart. Of the host's other atoms, these have drawn apart: O–Ga from 1.94 to 2.69 Å and Ga–O from 1.94 to 3.04 Å."}}, {"method": "HSE06", "charge": 3, "stable_for_fermi_levels_eV": [2.08, 2.19], "net_spin_μB": 1, "structure": "One C lies between the sites, with 2 O at 1.36 to 1.39 Å, 1 Ga at 2.03 Å and 1 In at 2.46 Å. One In lies on a 6-fold site of Ga, with 5 O at 2.02 to 2.20 Å and 1 C at 2.46 Å. A 3-fold site of O is empty, 1.65 Å from the C and 2.10 Å from the In. Those two atoms are 2.46 Å apart. Of the host's other atoms, these have drawn apart: O–Ga from 1.94 to 2.55 Å and Ga–O from 1.94 to 2.97 Å. Its largest moments, in μB, are 0.60 on C and 0.12 on O.", "energy_eV": {"HSE06": -1503.382}, "of_which_Kumagai_Oba_correction_eV": 1.457, "nearest_atoms": ["C 0.66 0.34 -0.95", "In -0.56 0.59 1.16", "O 2.01 0.37 -1.17", "O 0.19 1.61 -0.64", "Ga -0.51 -0.81 -2.15", "O -2.45 0.58 0.44", "O -0.64 2.26 2.40", "O -0.64 -1.07 2.42", "O 1.48 0.59 1.75", "Ga -0.51 -2.67 1.20", "Ga -0.67 2.11 -2.28", "Ga 2.88 0.57 0.56"], "next_state_found": {"method": "HSE06", "higher_by_eV": {"HSE06": 0.04}, "net_spin_μB": 1, "structure": "One C lies between the sites, with 2 O at 1.36 to 1.40 Å and 1 Ga at 2.01 Å. One In lies on a 6-fold site of Ga, with 5 O at 2.03 to 2.17 Å. A 3-fold site of O is empty, 1.50 Å from the C and 2.04 Å from the In. Those two atoms are 3.49 Å apart. Of the host's other atoms, these have drawn apart: O–Ga from 1.94 to 2.64 Å and Ga–O from 1.94 to 2.98 Å. Its largest moments, in μB, are 0.62 on C."}}, {"method": "HSE06", "charge": 2, "stable_for_fermi_levels_eV": [2.19, 2.32], "net_spin_μB": 0, "structure": "One O lies between the sites, with 1 C at 1.27 Å and 2 Ga at 2.00 to 2.47 Å. One C lies 0.90 Å from a 3-fold site of O, with 1 O at 1.27 Å and 2 Ga at 2.00 to 2.11 Å. One In lies on a 6-fold site of Ga, with 5 O at 2.04 to 2.14 Å. A 3-fold site of O is empty, 1.06 Å from the O, 2.24 Å from the C and 4.85 Å from the In.", "energy_eV": {"HSE06": -1501.19}, "of_which_Kumagai_Oba_correction_eV": 0.72, "nearest_atoms": ["O 0.67 0.57 -0.38", "C -0.52 0.23 -0.11", "In -1.48 -1.94 1.49", "Ga 1.86 1.10 1.13", "Ga -1.55 -0.37 -1.72", "O -3.44 -1.86 0.96", "O -1.04 -3.50 0.18", "O 0.54 -1.82 2.06", "Ga -1.43 1.24 1.50", "O -1.57 -3.53 2.89", "O -1.60 -0.29 2.86", "Ga 1.71 -0.56 -2.32", "Ga 1.74 2.82 -2.37", "O 1.87 1.13 -3.45", "O -1.08 2.72 0.23", "O 1.33 -1.95 -1.03"], "next_state_found": {"method": "HSE06", "higher_by_eV": {"HSE06": 0.27}, "net_spin_μB": 0, "structure": "One C lies between the sites, with 2 O at 1.43 to 1.49 Å and 2 Ga at 1.99 to 2.04 Å. One In lies on a 6-fold site of Ga, with 5 O at 2.04 to 2.16 Å. A 3-fold site of O is empty, 1.33 Å from the C and 2.01 Å from the In. Those two atoms are 3.30 Å apart. Of the host's other atoms, these have drawn apart: O–Ga from 1.94 to 2.88 Å and Ga–O from 1.94 to 2.77 Å."}}, {"method": "HSE06", "charge": 1, "stable_for_fermi_levels_eV": null, "net_spin_μB": 1, "structure": "One O lies between the sites, with 1 C at 1.39 Å and 2 Ga at 1.92 to 2.26 Å. One C lies 0.73 Å from a 3-fold site of O, with 1 O at 1.39 Å, 2 Ga at 1.95 to 2.06 Å and 1 In at 2.46 Å. One In lies on a 6-fold site of Ga, with 5 O at 2.08 to 2.24 Å and 1 C at 2.46 Å. A 3-fold site of O is empty, 1.08 Å from the O, 2.38 Å from the C and 4.62 Å from the In. Its largest moments, in μB, are 0.58 on C and 0.15 on O.", "energy_eV": {"HSE06": -1498.766}, "of_which_Kumagai_Oba_correction_eV": 0.21}, {"method": "HSE06", "charge": 0, "stable_for_fermi_levels_eV": [2.32, 3.74], "net_spin_μB": 0, "structure": "One C lies 0.64 Å from a 3-fold site of O, with 1 O at 1.57 Å, 2 Ga at 1.93 Å and 1 In at 2.11 Å. One In lies on a 6-fold site of Ga, with 1 C at 2.11 Å and 5 O at 2.11 to 2.31 Å. Those two atoms are 2.11 Å apart.", "energy_eV": {"HSE06": -1496.558}, "of_which_Kumagai_Oba_correction_eV": 0, "nearest_atoms": ["C -1.04 0.00 0.18", "In 1.04 0.00 -0.18", "O -1.31 0.00 1.72", "Ga -1.88 1.53 -0.64", "Ga -1.88 -1.53 -0.65", "O 1.49 -1.70 -1.35", "O 1.49 1.70 -1.35", "O 3.02 -0.01 0.62", "O 0.96 -1.71 1.36", "O 0.96 1.71 1.37"], "next_state_found": {"method": "HSE06", "higher_by_eV": {"HSE06": 0.97}, "net_spin_μB": 0, "structure": "One O lies between the sites, with 1 C at 1.53 Å and 2 Ga at 1.88 to 2.07 Å. One C lies 0.65 Å from a 3-fold site of O, with 1 O at 1.53 Å, 2 Ga at 1.91 to 1.99 Å and 1 In at 2.23 Å. One In lies 0.31 Å from a 6-fold site of Ga, with 5 O at 2.11 to 2.37 Å and 1 C at 2.23 Å. A 3-fold site of O is empty, 1.02 Å from the O, 2.45 Å from the C and 4.45 Å from the In."}}, {"method": "HSE06", "charge": -1, "stable_for_fermi_levels_eV": [3.74, 3.77], "net_spin_μB": 1, "structure": "One C lies on a 3-fold site of O, with 2 Ga at 1.85 Å and 1 In at 2.04 Å. One In lies on a 6-fold site of Ga, with 1 C at 2.04 Å and 5 O at 2.12 to 2.29 Å. Those two atoms are 2.04 Å apart. Its largest moments, in μB, are 0.80 on C.", "energy_eV": {"HSE06": -1492.818}, "of_which_Kumagai_Oba_correction_eV": 0.077, "nearest_atoms": ["C -1.01 0.00 -0.13", "In 1.01 0.00 0.13", "Ga -1.96 1.57 -0.44", "Ga -1.96 -1.56 -0.43", "O 2.97 0.00 0.94", "O 1.50 -1.73 -1.05", "O 1.50 1.73 -1.05", "O 0.88 1.68 1.68", "O 0.88 -1.69 1.68"], "next_state_found": {"method": "HSE06", "higher_by_eV": {"HSE06": 0.23}, "net_spin_μB": 1, "structure": "One C lies on a 3-fold site of O, with 2 Ga at 1.87 to 1.93 Å and 1 In at 2.09 Å. One In lies on a 6-fold site of Ga, with 1 C at 2.09 Å and 5 O at 2.12 to 2.28 Å. Those two atoms are 2.09 Å apart. Its largest moments, in μB, are 0.80 on C."}}, {"method": "HSE06", "charge": -2, "stable_for_fermi_levels_eV": [3.77, 4.18], "net_spin_μB": 0, "structure": "One C lies on a 4-fold site of O, with 3 Ga at 1.86 to 1.95 Å and 1 In at 2.10 Å. One In lies on a 6-fold site of Ga, with 1 C at 2.10 Å and 5 O at 2.13 to 2.30 Å. Those two atoms are 2.10 Å apart.", "energy_eV": {"HSE06": -1489.045}, "of_which_Kumagai_Oba_correction_eV": 0.472, "nearest_atoms": ["C 0.05 0.79 -0.69", "In -0.05 -0.79 0.69", "Ga 1.43 0.69 -1.94", "Ga -1.68 0.68 -1.51", "Ga -0.08 2.16 0.68", "O -0.40 -2.49 1.93", "O 2.04 -0.88 1.17", "O -0.57 0.81 2.07", "O -2.12 -1.06 0.01", "O 0.10 -2.57 -0.75"], "next_state_found": {"method": "HSE06", "higher_by_eV": {"HSE06": 0.06}, "net_spin_μB": 0, "structure": "One C lies on a 4-fold site of O, with 3 Ga at 1.86 to 1.95 Å and 1 In at 2.08 Å. One In lies on a 6-fold site of Ga, with 1 C at 2.08 Å and 5 O at 2.11 to 2.33 Å. Those two atoms are 2.08 Å apart."}}], "search": {"charges_tried": [-4, -3, -2, -1, 0, 1, 2, 3, 4, 5, 6], "r2SCAN_relaxations_in_the_small_cell": 548, "r2SCAN_relaxations_in_the_main_cell": 54, "HSE06_relaxations": 31}, "host_crystal": {"lattice": "relaxed in r²SCAN", "primitive_cell_Å": ["0.0000 3.0389 0.0000", "-1.3883 0.0000 5.6397", "6.1273 -1.5195 0.0024"], "atoms_Å": ["Ga 0.7000 0.0000 1.6630", "Ga 4.0390 1.5195 3.9792", "Ga 3.9246 0.0000 1.0480", "Ga 0.8144 1.5195 4.5941", "O 1.1667 0.0000 3.4363", "O 3.5723 1.5195 2.2059", "O 2.0360 0.0000 0.3591", "O 2.7030 1.5195 5.2830", "O 5.0319 0.0000 4.2674", "O -0.2929 1.5195 1.3748"], "static_permittivity_in_r2SCAN_xx_yy_zz": [10.2, 10.4, 12.2], "supercells": {"small": {"atoms": 80, "nearest_image_Å": 9.5}, "main": {"atoms": 170, "nearest_image_Å": 12.6, "matrix": [[-2, -2, -1], [-4, 1, 0], [1, -1, -2]], "k_point": [0.23, -0.188, -0.083]}, "large": {"atoms": 340, "nearest_image_Å": 16.3}}}, "notes_on_the_results": {"notes_with_values_in_HSE06_unless_they_name_another_method": ["C_O–In_Ga(+4) has a charge correction of 2.5 eV, so its energy is less sure.", "C_O–In_Ga(+2) has more of the host's atoms off their sites than at -2, so its further carriers may be held by the rearranged host as much as by the defect.", "C_O–In_Ga(+6) has a state in which atoms of the host have joined or left their sites, which isn't counted, whether the host or a guest holds the further holes. It would lie under the less positive charges for a Fermi level below 1.43 eV.", "C_O(+5) has a charge correction of 3.4 eV, so its energy is less sure.", "C_O(+5) fits a point charge poorly, so its correction may be off by 0.2 eV, by a rough estimate.", "C_O(+2) has more of the host's atoms off their sites than at -2, so its further carriers may be held by the rearranged host as much as by the defect.", "C_O(+6) has a state in which atoms of the host have joined or left their sites, which isn't counted, whether the host or a guest holds the further holes. It would lie under the less positive charges for a Fermi level below 1.61 eV.", "In HSE06 the host traps a hole by itself, 0.24 eV from the band's edge, so a further one that a defect holds no more than 0.05 eV deeper isn't counted."]}, "run_times": ["search of many r²SCAN relaxations, four at a time, in the small cell, 14 runs (80 atoms): 573 to 1,371 s each on 16 vCPUs (AMD EPYC).", "r²SCAN relaxation, in the main cell, 56 runs: 52 to 265 s each on 8 vCPUs (AMD EPYC, Intel Xeon).", "HSE06 band edges, in the primitive cell (10 atoms): 16 s on 32 vCPUs (AMD EPYC).", "r²SCAN band edges, in the primitive cell, 2 runs (10 atoms): 4 to 44 s each on 32 vCPUs (AMD EPYC).", "HSE06 relaxation, in the main cell, 32 runs: 7 to 19 s each on one H100.", "r²SCAN relaxation, in the large cell: 58 s on 32 vCPUs (AMD EPYC).", "r²SCAN relaxation, in the large cell, 6 runs: 7 to 11 s each on one H100.", "PBE0 relaxation, in the main cell, 7 runs: 6 to 9 s each on one H100.", "PBE0 band edges, in the primitive cell (10 atoms): 13 s on 32 vCPUs (AMD EPYC)."]}